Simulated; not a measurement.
{"formula": "ErFe2Si2", "space_group": "I4/mmm", "property": "surface energy and work function", "of": {"face": "(1 0 3)", "termination": "Fe, with Si at 0.23 Å beneath it as cut"}, "method": {"name": "r²SCAN on a slab", "program": "our DFT code", "known_error": "In our r²SCAN tests on four faces of Fe and Ni, work functions were 0.25 to 1.0 eV too low, and Fe's mean surface energy matched measurement; other magnets' are untested."}, "notes": ["The slab was started in the crystal's magnetic order, and no other was tried at the face.", "The surface stress is rough: in our test on one face of a metal, it went from 0.8 to 1.9 N/m with the mesh and the thickness.", "The moments are sizes, for each element's outermost atoms, however deep those lie. Each is within a sphere whose radius is about 0.4 of its atom's shortest bond, so a change in that bond at the face changes the value by that alone.", "The slab is bare and stoichiometric. A learned potential (PET-OMat) chose its cut and starting positions, from which r²SCAN relaxed it. A reconstruction may have been missed, and no other thickness was tried.", "The remaining notes are on the crystal's structure and ground state.", "Er is calculated as trivalent, with its 4f electrons held in the core, so their moment and levels are left out. Its PAW file is pslibrary's, regenerated with an added f projector that was set by agreement with VASP.", "r²SCAN can give a metal moments that are too large, or that the real one lacks, and can choose the wrong order."], "structure": {"cell": {"a": 3.83, "c": 10.421}, "sites": [["Er", "2a", 0, 0, 0], ["Fe", "4d", 0, 0.5, 0.25], ["Si", "4e", 0, 0, 0.3867]], "relaxed_in": "r²SCAN", "starting_structure": "a calculated one from the Materials Project", "slab": {"atoms": 25, "thickness_A": 12.9, "surface_cell": {"a": 3.83, "b": 7.99, "gamma": 103.9}}}, "values": {"surface_energy_J_per_m2": 1.68, "work_function_eV": 3.99, "tensile_surface_stress_averaged_over_directions_N_per_m": 0.6, "outer_atoms_move_out_from_slab_middle_A": {"Fe": -0.37}, "moment_within_spheres_of_topmost_atoms_μB": {"Fe": 2.53}, "their_moment_within_spheres_in_the_crystal_μB": {"Fe": 2.57}}, "ground_state": {"method": "r²SCAN", "program": "our DFT code", "energy_above_hull_meV_per_atom": 0, "magnetic_order_without_4f_moments": "ferromagnetic"}, "notes_on_the_results": {"notes": ["The cut breaks 20.2 Er–Fe (3.23 Å), 13.5 Er–Si (2.95 Å), 6.7 Fe–Fe (2.71 Å), 6.7 Fe–Si (2.39 Å) and 3.4 Si–Si (2.36 Å) bonds per nm², for the two new faces together."]}, "run_times": {"this_property": ["The learned potential PET-OMat, first guess at the structure, which DFT may not use (5 atoms): 10 s on 4 vCPUs (AMD EPYC).", "The learned potential PET-OMat, screening and relaxations of candidate slabs, 3 runs (at most 96 atoms): from 39 s (1 face) to 1.8 min (12 faces) on 16 vCPUs (AMD EPYC), summing to 3.6 min.", "Our DFT code, r²SCAN relaxation in a fixed cell, 5 runs (spin-polarised, cell with vacuum): from 35 s (15 atoms, 100 k-points, 5 steps) to 3.3 min (30 atoms, 40 k-points, 6 steps) on 16 vCPUs (AMD EPYC), summing to 8.2 min.", "Our DFT code, r²SCAN single point, 9 runs (spin-polarised): from 32 s (10 atoms, 1,425 k-points) to 2.7 min (15 atoms, 225 k-points, cell with vacuum) on 16 vCPUs (AMD EPYC), summing to 12 min.", "Our DFT code, r²SCAN single point (5 atoms, 2,730 k-points, spin-polarised): 2.3 min on 4 vCPUs (AMD EPYC).", "Together these used 6.4 vCPU-hours.", "These runs were for 5 cuts of its faces together."]}}